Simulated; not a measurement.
{"formula": "CrNi2Pt3", "space_group": "Cmmm", "property": "relaxed structure and formation energy", "method": {"name": "r²SCAN", "program": "dft", "known_error": "On magnetic metals in our tests, it missed measured formation enthalpies by 0.08 eV per atom and volumes by 2% on average. Its competing phases and elements may have used any of our builds. Put on one zero, their energies agreed within 0.13 meV per atom in nine of ten, but about one magnetic run in fifty ended in another state."}, "notes": ["A learned potential took the relaxation's first steps, and DFT finished it. No distortion of lower symmetry was looked for, except any that an order of spins or orbitals brings, so the crystal may be unstable against one.", "The values with spin–orbit coupling rest on a further run, with no atom moved and the spins started along c. All the others leave it out.", "The hull is built from a list of measured and predicted phases of these elements, in the same method. Most of those were relaxed by a learned potential and then loosely by DFT, which in a few left the potential's cell as it was.", "In our tests the cohesive energies of 22 transition metals missed by 0.4 eV per atom on average, and a compound carries its elements' errors in proportion.", "The states at the Fermi level are averaged over about 0.1 eV.", "A label such as Ni1 counts that element's sites, in the structure's order.", "The formation energy is relative to antiferromagnetic bcc Cr, ferromagnetic fcc Ni and fcc Pt.", "Our list of phases has no other structure of this formula, so none was compared.", "r²SCAN puts the magnetic metals Cr, Fe and Co too low in energy beside many of their compounds, so one that has been made can seem unstable, most of all where that element is among its competing phases. In our tests, the formation energies of CoSb, Co₂P, Zr₂Co, HfCo₂, FeGe, FeSi and Cr₃Si lay about 0.1 to 0.2 eV per atom above measured ones, but those of Pt's alloys with Cr or Fe (CrPt₃, FePt, FePt₃ and Fe₃Pt) lay about as far below.", "r²SCAN can give a metal moments that are too large, or that the real one lacks, and can choose the wrong order."], "structure": {"cell": {"a": 3.844, "b": 11.532, "c": 7.3}, "sites": [["Cr", "4i", 0, 0.3349, 0], ["Ni", "2a", 0, 0, 0], ["Ni", "2d", 0, 0, 0.5], ["Ni", "4j", 0, 0.3304, 0.5], ["Pt", "4l", 0, 0.5, 0.2552], ["Pt", "8n", 0, 0.1661, 0.2521]], "relaxed_in": "r²SCAN", "before_relaxation": {"source": "a calculated one from the Alexandria database", "space_group": "Cmmm", "cell": {"a": 3.865, "b": 11.594, "c": 7.343}, "sites": [["Cr", "4i", 0, 0.3416, 0], ["Ni", "2a", 0, 0, 0], ["Ni", "2d", 0, 0, 0.5], ["Ni", "4j", 0, 0.329, 0.5], ["Pt", "4l", 0, 0.5, 0.2575], ["Pt", "8n", 0, 0.167, 0.2462]]}}, "values": {"formation_energy_eV_per_atom": -0.234, "energy_above_hull_meV_per_atom": 24, "cohesive_energy_eV_per_atom": 5.21, "band_gap_eV": 0.0, "states_at_fermi_level_per_eV_per_atom": 0.96, "unenhanced_sommerfeld_coefficient_mJ_per_K2_per_mol_of_atoms": 2.27, "density_g_per_cm3": 15.49, "volume_Å3_per_atom": 13.48, "magnetic_order": "ferrimagnetic", "kind_of_order_is_decided_in_this_method": true, "net_moment_μB_per_formula_unit": 1.53, "formation_energy_with_spin_orbit_eV_per_atom": -0.225, "band_gap_with_spin_orbit_eV": 0.0, "states_at_fermi_level_with_spin_orbit_per_eV_per_atom": 0.99, "dimensions_of_bonding": 3, "is_polar": false, "nearest_neighbours_Å": {"Ni–Pt": 2.62, "Cr–Pt": 2.66}, "neighbours": {"Cr": "8 Pt (6 at 2.66 and 2 at 2.68 Å), 2 Ni at 2.71 Å and 2 Cr at 2.74 Å [cuboctahedron]", "Ni1": "8 Pt (4 at 2.66 and 4 at 2.68 Å) and 4 Cr at 2.71 Å [cuboctahedron]", "Ni2": "8 Pt (4 at 2.62 and 4 at 2.63 Å) and 4 Ni at 2.74 Å [cuboctahedron]", "Ni3": "8 Pt (2 at 2.62, 4 at 2.64 and 2 at 2.65 Å) and 4 Ni (2 at 2.67 and 2 at 2.74 Å) [cuboctahedron]", "Pt1": "6 Ni (2 at 2.62, 2 at 2.65 and 2 at 2.68 Å), 2 Cr at 2.66 Å and 4 Pt at 2.71 Å [cuboctahedron]", "Pt2": "5 Ni at 2.62 to 2.66 Å, 3 Cr (2 at 2.66 and 1 at 2.68 Å) and 4 Pt (2 at 2.71 and 2 at 2.73 Å) [cuboctahedron]"}, "lowest_mixture_of_other_formulas": [{"formula": "CrPt2", "space_group": "I4/mmm", "share_of_atoms": 0.5, "formation_energy_eV_per_atom": -0.413, "structure_is_from": "our own calculations"}, {"formula": "Ni3Pt", "space_group": "Pm-3m", "share_of_atoms": 0.333, "formation_energy_eV_per_atom": -0.09, "structure_is_from": "the Materials Project"}, {"formula": "NiPt", "space_group": "P4/mmm", "share_of_atoms": 0.167, "formation_energy_eV_per_atom": -0.132, "structure_is_from": "the Materials Project"}], "energy_above_that_mixture_meV_per_atom": 24}, "run_times": {"relaxation_and_ground_state": ["The learned potential PET-OMat, first guess at the structure, which DFT may not use (12 atoms): 8 s on 4 vCPUs (AMD EPYC).", "r²SCAN single point, 2 runs (12 atoms): 15 s (300 k-points, light settings) and 16 s (72 k-points, spin-polarised) on 4 vCPUs (AMD EPYC).", "r²SCAN single point, 16 runs (spin-polarised): from 13 s (12 atoms, 300 k-points, light settings) to 2.4 min (24 atoms, 150 k-points, light settings) on 16 vCPUs (AMD EPYC), summing to 11 min.", "r²SCAN relaxation, 4 runs (spin-polarised): from 23 s (12 atoms, 240 k-points, 5 steps) to 70 s (24 atoms, 120 k-points, 5 steps) on 16 vCPUs (AMD EPYC), summing to 3.2 min.", "r²SCAN single point, 3 runs (spin-polarised, light settings): from 49 s (24 atoms, 160 k-points) to 66 s (24 atoms, 144 k-points) on 16 vCPUs (AMD EPYC), summing to 2.9 min.", "r²SCAN single point with band energies (24 atoms, 324 k-points, bands at 126 k-points, spin-polarised): 95 s on 16 vCPUs (AMD EPYC).", "r²SCAN single point with density of states (24 atoms, 81 k-points, 648-point k-mesh for the density of states, spin-polarised): 60 s on 16 vCPUs (AMD EPYC).", "r²SCAN+SOC single point with density of states (24 atoms, 81 k-points, 648-point k-mesh for the density of states): 5.5 min on 16 vCPUs (AMD EPYC).", "Together these used 6.7 vCPU-hours."]}}